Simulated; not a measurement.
{"formula": "Ba2Sr6Ni", "space_group": "Fm-3m", "property": "electric field gradients and quadrupole couplings", "method": {"name": "r²SCAN", "program": "dft", "known_error": "In our tests on 74 crystals, none a known magnet or with a U, 83 quadrupole couplings lay typically 10% from the measured ones, but small ones can be far off, and in four salts with nearly degenerate d orbitals Fe's Mössbauer splittings were mostly 1.6 to 3 times too large."}, "notes": ["The gradients are for atoms at rest. Vzz is the tensor's principal value of largest size. A coupling is the size of eQVzz/h, for the isotope's tabulated quadrupole moment Q (Stone, IAEA, INDC(NDS)-0833, 2021).", "The gradients are those of the magnetic state, whose order, uneven filling of the orbitals or slight distortion can give a site a gradient or an asymmetry that the structure's symmetry forbids. Where it makes a site's atoms differ, the largest is given. An NQR line leaves out the hyperfine field of that order, which would split it."], "caution": "The crystal's structure or ground state is in some doubt; see the notes after the results.", "values": {"sites": {"Ba": {"Vzz_1e21_V_per_m2": 0.0}, "Sr": {"Vzz_1e21_V_per_m2": -2.88, "asymmetry": 0.0, "Vzz_axis": "along ⟨100⟩ (towards a neighbouring Ni)", "isotope": "87Sr", "quadrupole_coupling_size_MHz": 21.3, "highest_NQR_line_MHz": 3.54}, "Ni": {"Vzz_1e21_V_per_m2": 0.0}}}, "structure": {"cell": {"a": 12.316}, "sites": [["Ba", "8c", 0.25, 0.25, 0.25], ["Sr", "24e", 0.241, 0, 0], ["Ni", "4a", 0, 0, 0]], "relaxed_in": "r²SCAN", "starting_structure": "a calculated one from the Alexandria database"}, "ground_state": {"method": "r²SCAN", "program": "dft", "energy_above_hull_meV_per_atom": 24, "magnetic_order": "ferromagnetic"}, "notes_on_the_results": {"notes": ["Among the atoms of Sr, Vzz lies along 3 different directions.", "The remaining notes are on the crystal's structure and ground state.", "DFT often gives a metal weak moments that the real one lacks, so this one's may not be real."]}, "run_times": {"this_property": ["r²SCAN single point with electric field gradients, 2 runs (9 atoms, spin-polarised): 33 s (432 k-points) and 1.9 min (1,024 k-points) on 16 vCPUs (AMD EPYC)."]}}